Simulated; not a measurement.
{"formula": "Mg6NiBi2", "space_group": "P-62m", "property": "plasma frequency and Fermi velocity", "method": {"name": "r²SCAN", "program": "The DFT code and BoltzTraP2 26.3.1", "known_error": "In our tests on 28 metals, its plasma frequencies missed the measured ones by 13% in the median and were mostly too high, most of all in the magnets Fe and FeSn, at 1.7 and 2.6 times the measured."}, "notes": ["BoltzTraP2 interpolated the bands from 120 irreducible k-points. The sums over the Fermi surface are at 300 K, without spin–orbit coupling. The plasma frequency is Drude's, unscreened. All electrons are taken to have one mean free path λ, which isn't calculated. Correlations that make electrons heavier are left out."], "caution": "Some of these results are doubtful; see the notes after them.", "values": {"plasma_frequency_eV": 4.14, "rms_fermi_velocity_1e5_m_per_s": 11.2, "resistivity_times_mean_free_path_1e-16_ohm_m2": 33.5, "lowest_plasma_frequency_eV": 1.03, "highest_plasma_frequency_eV": 7.03, "resistivity_times_mean_free_path_along_best_axis_1e-16_ohm_m2": 11.8, "resistivity_times_mean_free_path_along_worst_axis_1e-16_ohm_m2": 428}, "structure": {"cell": {"a": 7.883, "c": 3.751}, "sites": [["Mg", "3f", 0.3472, 0, 0], ["Mg", "3g", 0.7726, 0, 0.5], ["Ni", "1a", 0, 0, 0], ["Bi", "2d", "1/3", "2/3", 0.5]], "relaxed_in": "r²SCAN", "starting_structure": "a calculated one from the Alexandria database"}, "ground_state": {"method": "r²SCAN", "program": "dft", "energy_above_hull_meV_per_atom": 30, "magnetic_order": "none"}, "notes_on_the_results": {"notes": ["The plasma frequency is 1.03 eV in the ab plane and 7.03 along c, with a root mean square of 4.14. On their own k-mesh, these sums have 0.12 states per eV and atom at the Fermi level.", "The resistivity times λ is 428 × 10⁻¹⁶ Ω m² in the ab plane and 11.8 along c, with a harmonic mean of 33.5.", "Its free electrons move almost only along one direction. Such a metal often opens a gap by a Peierls distortion, which needs a larger cell or less symmetry than the relaxation allows."]}, "run_times": {"this_property": ["r²SCAN single point with band energies (9 atoms, 275 k-points, bands at 49 k-points): 18 s on 4 vCPUs (AMD EPYC).", "r²SCAN single point with band energies, 2 runs (9 atoms, 275 k-points): 12 s (bands at 120 k-points) and 19 s (bands at 320 k-points) on 16 vCPUs (AMD EPYC).", "BoltzTraP2, band interpolation and Boltzmann transport, 2 runs (9 atoms, 7 bands): 6 s (49 irreducible k-points) and 7 s (120 irreducible k-points) on 4 vCPUs (AMD EPYC).", "Together these used 10 vCPU-minutes."]}}